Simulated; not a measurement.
{"formula": "Na2TmReN4", "space_group": "Pmn2_1", "property": "effective masses", "method": {"name": "r²SCAN without spin–orbit coupling or phonons, as the bare bands' conductivity masses, averaged over each edge's carriers at 300 K", "program": "Our DFT code and BoltzTraP2 26.3.1"}, "notes": ["A carrier's mass is the harmonic mean over directions.", "The distance to the next band is the least at one k-point, among the states within 0.1 eV of the edge.", "Spin–orbit coupling on its heavy atoms can change the masses markedly.", "Real 4f levels, which are left out, can lie within the gap, and then take the place of a band edge.", "Coordinates of k are in the reciprocal axes of the conventional cell.", "The remaining notes are on the crystal's structure and ground state.", "Tm is calculated as trivalent, with its 4f electrons held in the core, so their moment and levels are left out. Its PAW file is pslibrary's, regenerated with an added f projector that was set by agreement with VASP.", "Tm's empty 4f level may really lie below the conduction band, and narrow the gap.", "The gap in r²SCAN is usually too narrow, unless a real 4f level lies inside it.", "The ground state's values with spin–orbit coupling are our DFT code's without it, plus the changes that VASP finds in r²SCAN, since our DFT code can't add it with our PAW files that hold 4f electrons in the core."], "caution": "Some of these results are doubtful; see the notes after them.", "structure": {"cell": {"a": 6.882, "b": 6.66, "c": 5.494}, "sites": [["Na", "4b", 0.2457, 0.1535, 0], ["Tm", "2a", 0, 0.3612, 0.491], ["Re", "2a", 0, 0.6679, 0.9755], ["N", "2a", 0, 0.4111, 0.0888], ["N", "2a", 0, 0.6554, 0.6497], ["N", "4b", 0.2218, 0.7991, 0.0647]], "relaxed_in": "r²SCAN", "starting_structure": "a calculated one from the Alexandria database"}, "values": {"electron_mass_mₑ": 2.6, "electron_masses_by_direction_mₑ": {"along a": 1.8, "along b": 3.2, "along c": 3.3}, "electron_density_of_states_mass_mₑ": 7.6, "effective_density_of_conduction_states_at_300_K_per_cm3": 5.2e+20, "conduction_bottom_at": "near k = (0.39, 0, 0.29)", "distance_to_the_next_conduction_band_eV": 0.0, "hole_mass_mₑ": 5.0, "hole_masses_by_direction_mₑ": {"along c": 3.8, "along a": 4.0, "along b": 12}, "hole_density_of_states_mass_mₑ": 14, "effective_density_of_valence_states_at_300_K_per_cm3": 1.3e+21, "valence_top_at": "near k = (0.37, 0.5, 0.44)", "distance_to_the_next_valence_band_eV": 0.0}, "ground_state": {"method": "r²SCAN", "program": "our DFT code", "energy_above_hull_meV_per_atom": 28, "magnetic_order_without_4f_moments": "none"}, "notes_on_the_results": {"on_the_method": {"known_error": "We have no test on bands as narrow as its holes', whose masses depend strongly on the functional, and whose real carriers often hop as small polarons."}}, "run_times": {"this_property": ["Our DFT code, r²SCAN single point with band energies, 6 runs (16 atoms, 48 k-points): from 6 s (bands at 50 k-points) to 24 s (bands at 112 k-points) on 16 vCPUs, summing to 90 s.", "Our DFT code, r²SCAN single point with band energies (16 atoms, 48 k-points, bands at 2 k-points): 6 s on 4 vCPUs (AMD EPYC).", "BoltzTraP2, band interpolation and Boltzmann transport (16 atoms, 10 bands, 635 irreducible k-points): 17 s on 4 vCPUs (Intel Xeon).", "Together these used 26 vCPU-minutes."]}}